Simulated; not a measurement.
{"material": "amorphous Si₇₅P₁₁Mg₈K₆ oxide", "nominal_atomic_percent": {"K": 2.08, "Mg": 2.77, "O": 65.34, "P": 3.81, "Si": 26.0}, "how_its_cells_were_made": "The learned potential PET-MAD-S 1.6 cooled 6 melts of about 100 atoms (starting temperature 4200 to 4500 K) at 93 to 99 K/ps, with its pressure corrected to DFT's, to 45% of their starting temperature, and then to 300 K in a few ps. VASP, in r²SCAN+rVV10 without spin, then relaxed each glass's atoms and volume at 0 K. Springs kept the hot anions from pairing. So fast a quench leaves more disorder than a real glass has, and the composition may really crystallise or unmix.", "cell": "Number 3 of 6. One cell's values scatter about the glass's.", "atoms_in_the_cell": {"K": 2, "Mg": 2, "O": 65, "P": 4, "Si": 26}, "structure": {"method": "A learned potential's quench, last relaxed in r²SCAN+rVV10 by our DFT code.", "cubic_cell_side_angstrom": 11.575, "positions_angstrom": {"K": [[6.56, 0.54, 9.14], [4.99, 8.3, 1.3]], "Mg": [[1.03, 2.29, 7.46], [6.54, 8.45, 10.1]], "O": [[5.36, 2.53, 8.14], [6.77, 7.6, 3.23], [7.7, 5.75, 1.78], [3.35, 11.55, 10.05], [9.02, 7.85, 4.79], [2.95, 10.56, 6.26], [8.17, 2.9, 2.52], [7.19, 5.3, 4.43], [10.29, 8.55, 11.24], [8.49, 9.55, 9.53], [10.33, 0.32, 9.59], [0.93, 11.18, 0.46], [6.03, 2.01, 1.21], [6.53, 7.61, 8.44], [11.24, 7.08, 6.01], [9.97, 7.29, 1.93], [5.27, 5.52, 2.61], [7.59, 8.74, 0.15], [1.52, 1.79, 10.7], [4.63, 8.83, 7.03], [2.71, 9.45, 8.69], [0.45, 6.64, 0.4], [9.87, 5.14, 0.44], [5.72, 3.06, 3.56], [5.22, 10.58, 2.71], [1.17, 1.81, 1.82], [4.45, 4.23, 6.98], [4.11, 2.31, 10.9], [9.81, 10.6, 7.52], [3.74, 0.8, 1.41], [3.87, 3.44, 1.76], [6.98, 0.78, 3.45], [0.28, 3.93, 7.95], [1.27, 3.65, 3.87], [6.94, 3.96, 6.71], [7.49, 9.89, 4.08], [6.12, 4.88, 8.95], [2.43, 4.55, 9.26], [3.63, 4.45, 4.28], [1.73, 5.56, 5.73], [10.68, 1.44, 0.18], [2.52, 9.29, 11.29], [0.91, 6.3, 8.23], [2.84, 2.01, 8.44], [6.6, 7.89, 5.74], [4.94, 9.47, 10.31], [9.28, 8.09, 7.42], [8.96, 5.7, 6.35], [4.2, 1.36, 6.29], [0.12, 4.82, 10.19], [0.53, 4.19, 1.32], [3.34, 0.34, 4.01], [9.34, 10.91, 0.07], [2.08, 8.04, 6.58], [2.72, 10.1, 2.17], [11.31, 0.94, 7.39], [2.4, 3.04, 6.22], [0.54, 8.89, 1.57], [7.21, 9.83, 7.31], [9.76, 4.97, 3.11], [8.76, 1.3, 7.82], [5.44, 10.97, 5.24], [10.68, 2.59, 3.1], [8.34, 1.49, 10.78], [8.89, 3.41, 5.02]], "P": [[1.04, 4.84, 8.89], [9.56, 0.71, 10.93], [9.99, 0.53, 7.98], [5.8, 4.02, 7.83]], "Si": [[0.53, 3.11, 2.55], [8.69, 9.49, 7.92], [4.58, 4.11, 3.06], [6.31, 10.96, 3.88], [11.09, 7.86, 0.89], [6.75, 2.17, 2.66], [6.75, 5.99, 3.05], [2.24, 4.19, 5.06], [1.67, 9.86, 0.96], [3.74, 11.28, 2.58], [4.45, 2.17, 0.9], [3.85, 2.65, 7.21], [9.31, 5.81, 1.79], [7.5, 8.33, 4.49], [9.64, 7.16, 6.14], [1.11, 6.74, 6.65], [11.48, 5.14, 0.16], [3.08, 9.19, 7.14], [3.44, 9.92, 10.07], [9.36, 3.43, 3.47], [7.99, 4.61, 5.68], [6.19, 8.48, 7.19], [3.95, 0.01, 5.49], [8.91, 9.39, 11.13], [2.98, 1.55, 10.01], [0.72, 1.18, 0.4]]}}, "density": {"method": "The volume that VASP's r²SCAN+rVV10 gave after the learned potential's quench.", "known_error": "It was 4% from the measured density (root mean square) in 45 oxide glasses and dense films.", "g_per_cm3": 2.16}, "thermal_conductivity": {"method": "Calculated by the harmonic theory of Allen and Feldman, in r²SCAN+rVV10 without spin, by our plane-wave PAW DFT code. That relaxed the cell's atoms again at its volume, to 0.003 eV/Å, and found its force constants by perturbation theory, at 500 eV and Γ. They were interpolated to 4×4×4 wavevectors, with the long-ranged forces of the Born charges. A mode's diffusivity sums its couplings to the others by the heat flux, and we gave that sum's delta function a Gaussian's standard deviation of 1.5 meV, which is four spacings of the lower half of the modes. The modes have Bose–Einstein statistics, and the structure is frozen at every temperature. Anharmonicity, the long free paths of sound waves, any electrons' heat and a film's interfaces are left out.", "known_error": "It usually reads low, and it failed its check on films. For about 55 bulk oxide glasses at room temperature, it gave a median 0.8 of the measured value, and 0.65 to 1.1 for eight in ten. About a quarter of those were measured as diffusivities, which we multiplied by our own heat capacities. For 19 oxide and nitride films the median was 0.8 too, but that range was 0.5 to 1.6, and it predicted the changes between one laboratory's films no better than assuming none. In–Zn and In–Ga–Zn oxides read 0.45 to 0.75, and no oxide of Hf or Zr could be checked. Other temperatures are nearly unchecked, and the cold values can be much lower still, as Si₃N₄'s was at 100 K.", "at_300_k_w_per_m_k": 0.764, "along_x_y_and_z_at_300_k_w_per_m_k": [0.838, 0.719, 0.737], "by_temperature_w_per_m_k": {"100 K": 0.392, "150 K": 0.535, "200 K": 0.636, "250 K": 0.709, "300 K": 0.764, "400 K": 0.84, "500 K": 0.888, "600 K": 0.919}}, "dielectric_response": {"method": "Perturbation theory in r²SCAN+rVV10 by our DFT code, on a shifted 2×2×2 mesh, with the ions' part from the harmonic modes at Γ. One soft mode can dominate that part in a cell.", "known_error": "These weren't themselves checked against measurements. In 356 oxide cells both constants were a median 2% above those of a method in VASP, whose static constant erred by about 25% against measured oxides. That one was 1.6 to 1.8 times too high for five of nine films with much La or Zr, and only 0.4 to 0.6 of the four highest measured constants, those of Nb₂O₅, SrTa₂O₆, LaLuO₃ and a bismuth borate.", "electronic_dielectric_constant": 2.1, "static_dielectric_constant": 4.05, "mean_born_charges_e": {"K": 1.17, "Mg": 1.88, "O": -1.56, "P": 3.2, "Si": 3.18}}, "run_times": ["r²SCAN+rVV10 relaxation, perturbation theory with a field and Allen–Feldman sums in our DFT code (99 atoms): 517 s on 16 vCPUs (AMD EPYC)."]}